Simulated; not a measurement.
{"material": "amorphous SiO₂/largely crystalline HfO₂ with an oxide layer of 50% Ac and 50% Zr", "family": "dipole layers between amorphous silica and largely crystalline hafnia", "design": {"dopant": "Zr", "codopant": "Ac", "share": 50}, "added_cations_1e14_per_cm2": {"Ac": 3.63, "Zr": 3.63}, "method": "Learned potentials made this structure. NEP89 quenched the two films, and PET-MAD relaxed them, and then, with every mass set to 25 u, melted the middle of the stack at 5000 K, held it at 3200 K for 4.5 ps, cooled it to 1400 K in 9 ps and then to 100 K, and relaxed it. r²SCAN at 500 eV (PAW, Γ point, dipole correction) then relaxed it for up to 12 steps, towards 0.12 eV/Å. Atoms tagged 0 stayed where the potentials put them, and those tagged 2 moved as one body. The undoped stacks' and crystalline oxides' values were calculated beforehand in the DFT code, with the same PAW files. A threshold shift is the vacuum step of a blank, which is the same stack with a layer of HfO₂, less this stack's.", "check_against_measurements": "This method missed its check: for six elements, differences between mean shifts were 0.32 V off, where 0.25 was allowed and predicting no change gives 0.44. That supports a large change's direction, and not its size. The other quantities are unchecked. No measured shift was compared for Ac. No measured shift was compared for Zr.", "limits": "There is no silicon channel, gate metal or fixed charge, and the layer was put at the interface by hand. The potentials have no explicit long-range electrostatics. PET-MAD's energies favour large dipoles more than r²SCAN's do, so it probably exaggerates differences between layers. The slab's free faces can set its gap. The melt's height is fixed by an assumed volume for each oxide, which the added thickness mostly repeats.", "note": "This is one small glass. Its step scatters from glass to glass by 0.6 to 1.2 V, depending on the layer, so only the mean of many is a prediction. A state's shares are as the DFT code divides it among the atoms, and another division would give other shares.", "zero_of_the_shifts": "The blank only adds HfO₂ to HfO₂, which should shift nothing, yet its vacuum step lies 0.26 ± 0.05 V from that of the stack with no layer, for an unknown cause. So the zero of these shifts is unsure by about that much, and those from the blank were mostly more negative than the measured ones.", "threshold_shift_of_all_cells_V": {"mean": -0.488, "standard_error": 0.071, "cells": 126, "mean_from_the_stack_with_no_layer": -0.225}, "r2SCAN": {"vacuum_step_hafnia_less_silica_eV": -1.273, "slab_gap_eV": 4.455, "highest_filled_state_shares": {"O": 0.94, "Si": 0.02, "Hf": 0.01, "Zr": 0.02, "Ac": 0.02}, "lowest_empty_state_shares": {"O": 0.4, "Si": 0.0, "Hf": 0.58, "Zr": 0.02, "Ac": 0.0}, "threshold_shift_V": -0.335, "largest_force_left_eV_per_angstrom": 0.164, "dopants": {"Ac": {"effective_coordination_number": 6.24, "oxygen_bond_angstrom": 2.578, "share_of_its_oxygens_on_Si": 0.38, "share_of_its_oxygens_on_Hf": 0.57}, "Zr": {"effective_coordination_number": 5.44, "oxygen_bond_angstrom": 2.09, "share_of_its_oxygens_on_Si": 0.15, "share_of_its_oxygens_on_Hf": 0.75}}, "Si_O_Si_bridges": 44, "oxygens_on_one_Si": 8, "O_O_bonds": 0}, "structure_from_the_learned_potentials": {"cell_angstrom": [10.5, 10.5, 29.0], "elements": "O O O Si O Si O Si O O O Si Si O Si O Si O O Si O O O Si Si O O O Si Si O Si O Si O Si O Si O Si O O Si O Si O O O O Si O O O O O O O O O O Si O Si O Si O O O O O Si O Hf Hf O Hf O O O O O O Hf O Hf Hf O Hf O Hf O O O O O Hf Hf Hf O O Hf O Hf O O O O Hf Hf O O O Hf O O O Hf O O Hf O O O Hf O O O O O O Hf O Hf O O O Hf O O Hf O O Hf O Zr O Ac O O O O O Zr O Ac O Zr Ac O Ac O O Zr O O O", "tags": "1110100110100011111010010000001110010101011001001011010100111100100011102221121221221211112211121112121211212121221211222122212121112122121212211111111111111111111111", "positions_angstrom": [[2.414, 5.726, 9.733], [4.396, 7.462, 19.877], [4.606, 0.368, 9.707], [3.048, 6.274, 8.355], [6.095, 3.292, 11.099], [3.704, 4.766, 5.889], [3.866, 1.414, 7.4], [5.397, 10.002, 10.817], [2.943, 7.381, 11.606], [5.513, 8.206, 5.275], [5.868, 5.925, 9.839], [8.765, 9.824, 6.208], [5.03, 0.634, 8.217], [2.208, 0.648, 5.451], [2.753, 8.978, 11.325], [6.311, 0.606, 11.644], [5.663, 7.305, 8.977], [6.133, 7.399, 16.375], [8.939, 1.786, 9.577], [8.962, 6.721, 6.399], [7.993, 10.05, 14.502], [8.94, 5.704, 7.678], [10.147, 10.12, 5.363], [1.829, 6.294, 11.113], [7.987, 1.631, 8.194], [7.657, 6.452, 5.428], [0.04, 3.918, 8.836], [5.44, 9.821, 7.325], [5.764, 9.775, 5.718], [8.961, 4.293, 8.475], [4.163, 9.588, 11.809], [6.383, 2.171, 12.278], [0.989, 1.269, 9.171], [3.611, 1.467, 5.8], [2.461, 5.691, 5.287], [8.795, 8.76, 13.877], [8.666, 0.412, 7.397], [8.808, 3.446, 13.841], [1.766, 6.825, 7.533], [1.061, 10.144, 9.058], [6.324, 6.992, 7.472], [8.069, 4.518, 9.837], [0.813, 3.715, 12.448], [6.371, 1.542, 8.267], [6.106, 6.777, 5.867], [5.419, 2.324, 13.607], [8.414, 3.063, 7.545], [5.112, 5.533, 5.464], [2.355, 9.446, 9.809], [1.471, 6.856, 5.924], [5.994, 8.652, 9.996], [10.34, 9.5, 9.966], [4.819, 0.511, 5.123], [1.693, 5.03, 12.092], [8.879, 8.308, 6.804], [1.377, 9.341, 12.19], [3.632, 4.993, 7.51], [3.628, 3.132, 5.477], [0.422, 7.15, 11.079], [9.921, 4.357, 13.053], [0.024, 8.715, 11.384], [9.204, 8.884, 12.293], [1.202, 9.896, 5.87], [1.726, 8.403, 5.39], [6.736, 4.827, 10.761], [1.096, 9.805, 7.474], [4.09, 7.516, 8.553], [7.354, 10.024, 5.391], [7.89, 2.487, 12.898], [0.409, 2.793, 11.187], [10.47, 2.439, 9.673], [10.402, 6.494, 5.657], [4.23, 9.292, 23.443], [9.486, 9.287, 23.455], [5.376, 0.539, 23.877], [3.297, 9.258, 19.723], [7.062, 5.716, 18.261], [0.45, 2.287, 22.059], [1.871, 0.534, 20.145], [5.702, 5.791, 22.058], [5.372, 4.042, 23.872], [1.867, 7.615, 20.174], [4.226, 5.789, 23.442], [8.232, 2.288, 21.872], [5.822, 0.501, 18.508], [1.567, 0.539, 22.341], [7.094, 3.986, 20.162], [1.47, 2.448, 15.507], [9.845, 2.305, 18.149], [8.451, 5.805, 19.743], [0.453, 9.289, 22.06], [8.227, 5.791, 21.872], [4.702, 9.262, 18.11], [9.611, 4.081, 19.97], [1.87, 3.957, 20.21], [1.562, 7.538, 22.337], [5.868, 3.97, 18.296], [3.248, 2.262, 19.7], [7.094, 7.58, 20.11], [2.936, 0.544, 23.816], [0.655, 0.516, 18.47], [0.129, 7.534, 23.87], [3.328, 5.722, 19.812], [5.372, 7.54, 23.874], [5.815, 3.808, 16.257], [7.087, 0.517, 20.176], [8.19, 0.54, 23.834], [5.866, 7.496, 18.39], [4.227, 2.289, 23.445], [4.612, 2.17, 18.022], [2.975, 5.786, 21.854], [7.67, 7.621, 14.263], [1.563, 4.037, 22.338], [2.981, 9.3, 21.855], [4.433, 5.737, 17.902], [5.707, 9.292, 22.064], [8.474, 2.31, 19.795], [1.268, 7.168, 16.502], [2.932, 4.04, 23.811], [9.484, 2.285, 23.455], [0.447, 5.786, 22.055], [10.153, 8.411, 14.684], [8.187, 7.54, 23.828], [6.818, 4.04, 22.354], [0.129, 4.036, 23.873], [7.191, 2.229, 18.209], [2.98, 2.287, 21.854], [7.232, 9.366, 18.078], [2.933, 7.541, 23.806], [0.864, 4.303, 16.385], [8.515, 9.28, 19.711], [4.582, 9.169, 14.642], [9.481, 5.785, 23.454], [9.622, 0.532, 19.886], [8.186, 4.038, 23.828], [8.236, 9.297, 21.872], [0.647, 7.585, 18.523], [0.133, 0.536, 23.875], [9.625, 7.537, 19.957], [6.822, 0.54, 22.358], [6.039, 0.625, 16.297], [5.706, 2.29, 22.064], [6.817, 7.54, 22.355], [4.414, 3.999, 19.814], [0.566, 4.012, 18.547], [1.89, 5.719, 18.432], [2.253, 9.15, 15.327], [9.821, 5.874, 18.078], [1.987, 9.321, 18.142], [0.586, 0.701, 16.348], [9.716, 2.519, 14.842], [8.03, 4.507, 14.774], [4.746, 2.188, 15.555], [6.853, 5.481, 12.211], [8.615, 1.103, 16.293], [9.953, 9.267, 18.109], [6.236, 9.164, 15.479], [9.675, 6.153, 15.62], [3.223, 3.636, 15.731], [5.897, 5.727, 14.341], [1.876, 2.32, 18.177], [4.379, 0.521, 19.961], [2.81, 5.52, 16.449], [3.028, 1.088, 15.425], [1.545, 2.839, 13.567], [3.536, 6.537, 15.026]]}, "structure_after_r2SCAN": {"cell_angstrom": [10.5, 10.5, 29.0], "elements": "O O O Si O Si O Si O O O Si Si O Si O Si O O Si O O O Si Si O O O Si Si O Si O Si O Si O Si O Si O O Si O Si O O O O Si O O O O O O O O O O Si O Si O Si O O O O O Si O Hf Hf O Hf O O O O O O Hf O Hf Hf O Hf O Hf O O O O O Hf Hf Hf O O Hf O Hf O O O O Hf Hf O O O Hf O O O Hf O O Hf O O O Hf O O O O O O Hf O Hf O O O Hf O O Hf O O Hf O Zr O Ac O O O O O Zr O Ac O Zr Ac O Ac O O Zr O O O", "tags": "1110100110100011111010010000001110010101011001001011010100111100100011102221121221221211112211121112121211212121221211222122212121112122121212211111111111111111111111", "positions_angstrom": [[2.441, 5.676, 9.71], [4.291, 6.777, 19.529], [4.58, 0.282, 9.672], [3.048, 6.274, 8.355], [6.04, 3.135, 10.88], [3.704, 4.766, 5.889], [3.866, 1.414, 7.4], [5.377, 9.877, 10.748], [2.91, 7.376, 11.564], [5.513, 8.206, 5.275], [5.834, 5.825, 9.788], [8.765, 9.824, 6.208], [5.03, 0.634, 8.217], [2.208, 0.648, 5.451], [2.72, 8.972, 11.275], [6.391, 0.43, 11.456], [5.654, 7.232, 8.97], [6.146, 6.68, 16.076], [8.959, 1.775, 9.556], [8.962, 6.721, 6.399], [8.099, 9.631, 14.446], [8.94, 5.704, 7.678], [10.147, 10.12, 5.363], [1.824, 6.276, 11.056], [7.987, 1.631, 8.194], [7.657, 6.452, 5.428], [0.04, 3.918, 8.836], [5.44, 9.821, 7.325], [5.764, 9.775, 5.718], [8.961, 4.293, 8.475], [4.139, 9.552, 11.764], [6.43, 1.994, 12.012], [1.006, 1.271, 9.099], [3.611, 1.467, 5.8], [2.461, 5.691, 5.287], [8.898, 8.402, 13.727], [8.666, 0.412, 7.397], [8.996, 2.986, 13.445], [1.766, 6.825, 7.533], [1.057, 10.149, 9.038], [6.324, 6.992, 7.472], [8.07, 4.484, 9.818], [0.973, 3.637, 12.357], [6.371, 1.542, 8.267], [6.106, 6.777, 5.867], [5.543, 2.087, 13.393], [8.414, 3.063, 7.545], [5.112, 5.533, 5.464], [2.35, 9.446, 9.764], [1.471, 6.856, 5.924], [6.0, 8.543, 9.973], [10.322, 9.494, 9.894], [4.819, 0.511, 5.123], [1.726, 5.035, 12.061], [8.879, 8.308, 6.804], [1.324, 9.295, 12.109], [3.632, 4.993, 7.51], [3.628, 3.132, 5.477], [0.418, 7.103, 10.939], [10.022, 4.184, 12.98], [-0.007, 8.655, 11.279], [9.14, 8.733, 12.137], [1.202, 9.896, 5.87], [1.726, 8.403, 5.39], [6.69, 4.69, 10.679], [1.096, 9.805, 7.474], [4.09, 7.516, 8.553], [7.354, 10.024, 5.391], [8.002, 2.274, 12.396], [0.49, 2.745, 11.113], [10.489, 2.424, 9.624], [10.402, 6.494, 5.657], [4.156, 8.582, 23.079], [9.412, 8.577, 23.092], [5.302, -0.171, 23.513], [3.177, 8.59, 19.339], [6.941, 5.009, 17.972], [0.376, 1.577, 21.695], [1.757, -0.16, 19.755], [5.628, 5.081, 21.694], [5.298, 3.331, 23.509], [1.777, 6.936, 19.819], [4.152, 5.078, 23.079], [8.158, 1.577, 21.508], [5.722, -0.192, 18.166], [1.493, -0.171, 21.977], [6.998, 3.292, 19.842], [1.426, 1.832, 15.139], [9.685, 1.677, 17.798], [8.374, 5.116, 19.396], [0.379, 8.578, 21.696], [8.153, 5.08, 21.508], [4.575, 8.569, 17.747], [9.518, 3.395, 19.648], [1.764, 3.246, 19.856], [1.488, 6.827, 21.973], [5.765, 3.282, 18.037], [3.111, 1.55, 19.32], [7.006, 6.888, 19.766], [2.862, -0.167, 23.452], [0.495, -0.173, 18.01], [0.055, 6.823, 23.507], [3.241, 5.034, 19.461], [5.298, 6.829, 23.51], [5.894, 3.059, 16.006], [6.997, -0.221, 19.827], [8.116, -0.171, 23.47], [5.771, 6.803, 18.062], [4.153, 1.578, 23.081], [4.485, 1.473, 17.676], [2.901, 5.075, 21.49], [7.808, 7.222, 14.119], [1.489, 3.327, 21.974], [2.907, 8.59, 21.492], [4.335, 5.038, 17.562], [5.633, 8.582, 21.7], [8.397, 1.612, 19.455], [1.19, 6.494, 16.202], [2.858, 3.33, 23.448], [9.41, 1.574, 23.091], [0.373, 5.076, 21.691], [10.317, 7.899, 14.306], [8.113, 6.829, 23.465], [6.744, 3.329, 21.99], [0.055, 3.326, 23.509], [7.044, 1.55, 17.962], [2.906, 1.576, 21.491], [7.086, 8.635, 17.72], [2.859, 6.831, 23.442], [0.757, 3.624, 16.06], [8.416, 8.587, 19.332], [4.741, 8.506, 14.405], [9.407, 5.075, 23.09], [9.519, -0.156, 19.497], [8.112, 3.328, 23.464], [8.162, 8.586, 21.509], [0.539, 6.903, 18.194], [0.059, -0.174, 23.512], [9.534, 6.844, 19.644], [6.748, -0.17, 21.994], [5.972, 0.032, 16.001], [5.632, 1.579, 21.701], [6.743, 6.83, 21.991], [4.298, 3.294, 19.5], [0.454, 3.335, 18.198], [1.786, 5.03, 18.115], [2.304, 8.467, 15.024], [9.725, 5.189, 17.752], [1.868, 8.659, 17.753], [0.424, 0.171, 15.988], [9.956, 1.86, 14.118], [8.153, 3.669, 14.646], [4.674, 1.546, 15.272], [6.821, 5.214, 12.168], [8.333, 1.142, 15.788], [9.833, 8.53, 17.769], [6.372, 8.529, 15.287], [9.597, 5.657, 15.25], [3.228, 2.982, 15.594], [5.774, 5.027, 14.271], [1.747, 1.641, 17.804], [4.279, -0.173, 19.611], [2.656, 4.861, 16.154], [2.97, 0.478, 14.952], [1.815, 2.765, 13.372], [3.445, 5.909, 14.776]]}, "run_times": ["melt and quench of 2 cells with the learned potential PET-MAD, 64 runs (166 atoms): 3,029 to 5,940 s each on 4 vCPUs (AMD EPYC, Intel Xeon).", "r²SCAN relaxation, 128 runs (166 atoms): 300 to 3,095 s each on 16 vCPUs (AMD EPYC, Intel Xeon).", "HSE06 single point, 4 runs (166 atoms): 790 to 1,558 s each on 16 vCPUs (AMD EPYC, Intel Xeon)."]}